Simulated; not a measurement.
{"formula": "Ba2DyCu3O7", "space_group": "Pmmm", "property": "surface energy and work function", "of": {"face": "(1 0 0)", "terminations": ["Ba2DyO2, with Cu3O5 at 1.91 Å beneath it as cut", "Cu3O5, with Ba2DyO2 at 1.91 Å beneath it as cut"]}, "method": {"name": "r²SCAN on a slab", "program": "our DFT code", "known_error": "In our r²SCAN tests on four faces of Fe and Ni, work functions were 0.25 to 1.0 eV too low, and Fe's mean surface energy matched measurement; other magnets' are untested."}, "notes": ["The slab was started in the crystal's magnetic order, and no other was tried at the face.", "The surface stress is rough: in our test on one face of a metal, it went from 0.8 to 1.9 N/m with the mesh and the thickness.", "The moments are sizes, for each element's outermost atoms, however deep those lie. Each is within a sphere whose radius is about 0.4 of its atom's shortest bond, so a change in that bond at the face changes the value by that alone.", "The cut breaks 17.8 Ba–O (2.73 to 2.97 Å), 4.4 Cu–O (1.93 Å) and 4.4 Dy–O (2.38 Å) bonds per nm², for the two new faces together.", "The slab's two sides differ, so its energy and stress are their means, and any pair of numbers is in the order of the terminations.", "The slab is bare and stoichiometric. A learned potential (PET-OMat) chose its cut and starting positions, from which r²SCAN relaxed it, with its middle held. A reconstruction may have been missed, and no other thickness was tried.", "The remaining notes are on the crystal's structure and ground state.", "Dy is calculated as trivalent, with its 4f electrons held in the core, so their moment and levels are left out. Its PAW file is pslibrary's, regenerated with an added f projector that was set by agreement with VASP.", "Without a U, r²SCAN can turn an insulating oxide or halide with moments into a metal.", "r²SCAN can give a metal moments that are too large, or that the real one lacks, and can choose the wrong order."], "values": {"mean_surface_energy_J_per_m2": 1.43, "work_function_eV": [1.46, 6.28], "mean_tensile_surface_stress_averaged_over_directions_N_per_m": 1.7, "outer_atoms_move_out_from_slab_middle_A": [{"Ba": -0.15, "O": 0.14, "Dy": -0.15}, {"Cu": {"least": -0.03, "greatest": 0.1}, "O": {"least": -0.25, "greatest": -0.06}}], "moment_within_spheres_of_topmost_atoms_μB": [{"Cu": 0.46}, {"Cu": {"least": 0.04, "greatest": 0.53}}], "their_moment_within_spheres_in_the_crystal_μB": [{"Cu": {"least": 0.01, "greatest": 0.4}}, {"Cu": {"least": 0.01, "greatest": 0.4}}]}, "structure": {"cell": {"a": 3.818, "b": 3.866, "c": 11.631}, "sites": [["Ba", "2q", 0, 0, 0.3178], ["Dy", "1a", 0, 0, 0], ["Cu", "1h", 0.5, 0.5, 0.5], ["Cu", "2t", 0.5, 0.5, 0.1449], ["O", "1d", 0.5, 0, 0.5], ["O", "2r", 0, 0.5, 0.1218], ["O", "2s", 0.5, 0, 0.1221], ["O", "2t", 0.5, 0.5, 0.341]], "relaxed_in": "r²SCAN", "starting_structure": "a calculated one from the Materials Project", "slab": {"atoms": 78, "thickness_A": 11.5, "surface_cell": {"a": 7.73, "b": 12.26, "gamma": 108.4}}}, "ground_state": {"method": "r²SCAN", "program": "our DFT code", "energy_above_hull_meV_per_atom": 9, "magnetic_order_without_4f_moments": "antiferromagnetic"}, "run_times": {"this_property": ["The learned potential PET-OMat, first guess at the structure, which DFT may not use (26 atoms): 12 s on 4 vCPUs (AMD EPYC).", "The learned potential PET-OMat, screening and relaxations of candidate slabs, 4 runs: from 46 s (at most 96 atoms, 1 face) to 3.3 min (at most 140 atoms, 6 faces) on 16 vCPUs, summing to 7.7 min.", "Our DFT code, r²SCAN relaxation in a fixed cell, 4 runs (spin-polarised, cell with vacuum): from 50 s (26 atoms, 49 k-points, 4 steps) to 7.1 min (78 atoms, 15 k-points, 7 steps) on 16 vCPUs (AMD EPYC), summing to 13 min.", "Our DFT code, r²SCAN single point, 6 runs (spin-polarised): from 57 s (26 atoms, 100 k-points, cell with vacuum) to 7.2 min (78 atoms, 64 k-points, cell with vacuum) on 16 vCPUs, summing to 21 min.", "Together these used 11 vCPU-hours.", "These runs were for 3 cuts of its faces together."]}}